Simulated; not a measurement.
{"formula": "FeIr2Cu", "space_group": "C2/m", "property": "Mössbauer parameters", "of": {"nucleus": "193Ir"}, "method": {"name": "r²SCAN", "program": "dft", "known_error": "These runs use the DFT code's usual PAW data, as the ground state did."}, "notes": ["The hyperfine field rests on the calculated magnetic order, leaves out its orbital and dipolar parts, which can be as large, and isn't given as a value. It has hardly been tested at this nucleus, and may be several times off.", "Spin–orbit coupling is left out, which can move the gradients at and beside Ir. In our tests it moved some heavy elements' by next to nothing, and Bi's in Bi₂Se₃ by over half.", "The gradients are those of the magnetic state, whose order, uneven filling of the orbitals or slight distortion can give a site a gradient or an asymmetry that the structure's symmetry forbids.", "The remaining notes are on the crystal's structure and ground state.", "r²SCAN puts the magnetic metals Cr, Fe and Co too low in energy beside many of their compounds, so one that has been made can seem unstable, most of all where that element is among its competing phases.", "r²SCAN can give a metal moments that are too large, or that the real one lacks, and can choose the wrong order."], "values": {"sites": {"Ir": {"isomer_shift_mm_per_s": 0.43, "quadrupole_splitting_mm_per_s": 0.75, "Vzz_1e21_V_per_m2": 4.67, "asymmetry": 0.52, "Vzz_axis": "at 32° to its shortest bond (to Fe)", "contact_hyperfine_field_T": null}}}, "structure": {"cell": {"a": 8.552, "b": 2.703, "c": 4.676, "beta": 100.63}, "sites": [["Fe", "2a", 0, 0, 0], ["Ir", "4i", 0.2532, 0, 0.7494], ["Cu", "2d", 0, 0.5, 0.5]], "relaxed_in": "r²SCAN", "starting_structure": "a calculated one from the Alexandria database"}, "ground_state": {"method": "r²SCAN", "program": "dft", "energy_above_hull_meV_per_atom": 73, "magnetic_order": "antiferromagnetic"}, "notes_on_the_results": {"notes": ["The parameters are for atoms at rest. Velocities are for the γ ray of 73 keV. The splitting has the sign of eQVzz, for the ground level's tabulated quadrupole moment Q of +751 mb (Stone, IAEA, INDC(NDS)-0833, 2021).", "At Ir, a coarser mesh of k-points changes the quadrupole splitting by 0.05 mm/s.", "At Ir the calculation gives a contact hyperfine field of size 35.7 T.", "By Löwdin's projections in the DFT code, Ir's d orbitals hold 8.04 electrons, and dxy + dx²−y² − (dxz + dyz)/2 − dz² is −0.27, with z along the axis of Vzz. These counts move charge from anions to cations, so they compare only between sites with like neighbours, and to about 0.03 electron. A positive imbalance makes Vzz more positive, but uneven p orbitals, which aren't counted, often outweigh it.", "The isomer shift is against Ir metal, from the density at the nucleus by a straight line that is fitted to the measured shifts of 7 sites. So few sites make the known error itself unsure, and five of them are complex ions, which we calculated in salts of our own choice."]}, "run_times": {"this_property": ["r²SCAN single point with electric field gradients (8 atoms, 4,116 k-points, spin-polarised): 2.5 min on 16 vCPUs (Intel Xeon).", "r²SCAN single point with electric field gradients on a coarser k-mesh as a check (8 atoms, 1,920 k-points, spin-polarised): 1.9 min on 16 vCPUs (Intel Xeon).", "r²SCAN single point (8 atoms, 2,160 k-points, spin-polarised): 65 s on 16 vCPUs (AMD EPYC).", "Together these used 87 vCPU-minutes."]}}